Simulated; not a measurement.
{"formula": "Mn", "space_group": "Im-3m", "property": "a calculation that gave no result", "of": {"calculation": "magnetocrystalline anisotropy", "settings": {"functional": "r2SCAN", "self-consistent": false}}, "method": {"name": "magnetocrystalline anisotropy, for the crystal as relaxed in r²SCAN", "program": "dft"}, "notes": ["The remaining notes are on the crystal's structure and ground state.", "r²SCAN can give a metal moments that are too large, or that the real one lacks, and can choose the wrong order.", "r²SCAN's large moments on Mn made several metals' volumes over 5% too large in our tests."], "structure": {"cell": {"a": 3.102}, "sites": [["Mn", "2a", 0, 0, 0]], "relaxed_in": "r²SCAN", "starting_structure": "a calculated one from the Alexandria database"}, "ground_state": {"method": "r²SCAN", "program": "dft", "energy_above_hull_meV_per_atom": 0, "magnetic_order": "antiferromagnetic"}, "notes_on_the_results": {"notes": ["It gave no orbital moments. Spin–orbit coupling is added to the collinear state by second variation. In r²SCAN the spin moments within atomic spheres are Mn ±3.83 μB. The crystal and its order are cubic, so to second order in the coupling no direction is favoured. The fourth-order constant that is left isn't calculated. In a metal it is usually some hundredths of a MJ/m³, but can be much more where an atom has a large orbital moment. Orbital moments within atomic spheres are all under 0.002 μB. The finest k-mesh has 1,372 points, with 31 empty bands and a smearing of 0.1 eV.", "The remaining notes are on the crystal's structure and ground state.", "The crystal's relaxation began in space group Fm-3m with 1 atom in the primitive cell, and didn't keep that symmetry."]}, "run_times": {"this_calculation": ["r²SCAN single point with force-theorem magnetic anisotropy (2 atoms, 1,372 k-points, spin-polarised): 7 s on 4 vCPUs (AMD EPYC)."]}}